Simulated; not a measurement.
{"step": "HI* + O* → OH* + I*", "face": "θ-CuAl₂(101)", "about": "Part of a network of reactions for the thermal atomic layer deposition of CuAl2 on itself. The slab was cut from the crystal at rev-vdW-DF2's lattice (a = 6.044, c = 4.870 Å), and is 6.3 Å thick, with its lowest 42% of atoms held and Al and Cu outermost. In rev-vdW-DF2 its surface energy is 20% above that of the lowest face that was tried, (001), at chemical potentials midway between those of the film's equilibria with its two neighbouring solids. In rev-vdW-DF2's tests of this slab with Cl, CO and an adatom, a finer k-mesh than the energies' moved an energy of adsorption by up to 0.03 eV (2.5%), a wider cell (where the site was the same) by 0.01 eV (1.1%), and more held layers by 0.11 eV (10.4%), where the percentages are of those energies' mean size. By rev-vdW-DF2's static energies this ending would take up more Al even at the film's Al-poor limit, so a lone fragment here binds to a face that would probably be partly covered. The film is taken to be this form of the crystal, though it may grow in another, or be amorphous.", "method": "Plane-wave PAW DFT in our DFT code. rev-vdW-DF2 made the structures and vibrations, from starts that learned potentials proposed, and r²SCAN+rVV10, optB88-vdW and RPBE are single points on those structures. optB88-vdW is close kin to rev-vdW-DF2, so their agreement shows little, and RPBE has no dispersion, so it binds large fragments too weakly. A star marks what is adsorbed. Each fragment is alone in its cell on a clean face, where a film that grows is crowded and rough. Energies are electronic, with no zero-point energy unless they say so. The slab is Al48Cu24, with its lowest 30 atoms held, in a cell of 1.41 nm² by 22.5 Å, with a dipole correction. Its k-mesh is 2×2 shifted for structures and 3×3 shifted for energies, which are extrapolated from a Gaussian smearing of 0.2 eV. Each energy had a search for lower electronic states. rev-vdW-DF2's also tested for a magnet, and the other methods have spin only where it found one. Wavenumbers are with the slab held still, so by the reduced mass the stretch of a bond to one of its atoms is too low, by up to about half where that atom is much the lighter. Reactants and products are each at their lowest found, and apart, from runs that aren't among those timed here. Atoms count as bonded within 1.22 times the sum of their covalent radii plus 0.1 Å, and hollows of different stacking aren't told apart.", "search": "The learned potential PET-MAD began 18 scans and 40 guesses with the bonds half made, and refined the lowest, which it also tried at 24 other places. Another learned potential climbed from 32 copies of the lowest tops. DFT tried 2 of the lowest paths, and a lower one may exist. Moves between sites and conformers are taken to be faster than the step. One calculator jumped between all these structures, which is the likely cause of any warning on its trajectory's energy.", "known_errors": ["Against 15 barriers of small molecules on Ru, Rh, Ir and NiAl, derived from measurements (three are those of functionals that match molecular beams, one of them RPBE), the mean absolute error was 0.41 eV (46% of the mean size) in rev-vdW-DF2, 0.50 (55%) in r²SCAN+rVV10, 0.35 (39%) in optB88-vdW and 0.16 (18%) in RPBE. On average rev-vdW-DF2 put the 7 from the gas 0.56 eV (77%) too low, the 5 splittings on the surface 0.29 eV (31%) too low and the 3 recombinations 0.28 eV (22%) too high. In rev-vdW-DF2, 29 differences between them of over 0.2 eV (0.87 on average) were 58% off, and 86% had the right sign. So rev-vdW-DF2 missed our pass mark (0.2 eV and 25%, with differences under 50% off and 85% right in sign). RPBE met it. Trends between faces are barely tested. No measured case had a halogen, a precursor or a large ligand, or was on Mo or a silicide.", "A random 162 steps were searched again on PET-MAD alone, about three times as hard and from another seed. In rev-vdW-DF2 its top was over 0.1 eV lower (about 14% of a typical barrier) in 24, and that much higher in 11. Only 10 of the lower ones were converged saddles that lead to the products, and those were at most 0.5 eV lower.", "As a test of the program alone, VASP made r²SCAN+rVV10 single points on the same structures for 1099 steps of smaller fragments without spin. Its barriers differed from our DFT code's by a mean 0.004 eV (0.6% of their mean size), and by at most 0.03."], "outcome": "The top is a saddle that was converged on DFT's forces, with a negative curvature along its mode. DFT relaxations from its two sides gave the structures before and after it. Those could stop at 0.05 eV/Å, so either may be a shelf and no true minimum.", "top_above_the_reactants_eV": {"rev-vdW-DF2": 0.1, "r²SCAN+rVV10": 0.07, "optB88-vdW": 0.14, "RPBE": 0.19, "range": "0.12 eV, 96% of their mean size (0.07 eV without RPBE)"}, "reaction_energy_eV": {"rev-vdW-DF2": -0.97, "r²SCAN+rVV10": -1.28, "optB88-vdW": -0.83, "RPBE": -1.26, "range": "0.45 eV, 41% of their mean size (0.45 eV without RPBE)", "signs": "agree"}, "rates": {"about": "By transition-state theory, at kT/h over the highest in free energy of the top and the two sides, with no tunnelling, diffusion or count of equivalent paths. Where two fragments meet, a constant is per site, and is to be multiplied by both coverages. The adsorbate's atoms vibrate harmonically on a rigid slab, with imaginary modes and those under 50 cm⁻¹ raised to that, which understates the entropy of what is loosely bound.", "°C": [200, 300, 400], "forward": {"rev-vdW-DF2_zero_point_change_to_the_top_eV": -0.01, "rev-vdW-DF2_prefactor_over_the_top_at_300_°C_per_s": "5.3e+11", "log10_rate_constant_per_s": {"rev-vdW-DF2": [10.8, 11.0, 11.0], "r²SCAN+rVV10": [11.1, 11.2, 11.3], "optB88-vdW": [10.4, 10.6, 10.8], "RPBE": [9.8, 10.1, 10.3], "range": [1.3, 1.1, 1.0], "range_without_RPBE": [0.7, 0.6, 0.5]}}, "backward": {"rev-vdW-DF2_zero_point_change_to_the_top_eV": -0.13, "rev-vdW-DF2_prefactor_over_the_top_at_300_°C_per_s": "1.1e+12", "log10_rate_constant_per_s": {"rev-vdW-DF2": [2.1, 3.9, 5.1], "r²SCAN+rVV10": [-0.9, 1.3, 2.9], "optB88-vdW": [3.2, 4.7, 5.8], "RPBE": [-2.0, 0.4, 2.1], "range": [5.2, 4.3, 3.7], "range_without_RPBE": [4.1, 3.4, 2.9]}}}, "in_rev-vdW-DF2": {"apart": {"HI*": "no bond to the slab", "O*": "O to 3 Al", "I*": "I to 1 Al and 1 Cu", "OH*": "O to 1 Al and 1 Cu"}, "along_the_path": {"before": {"eV_against_the_top_on_the_structures_mesh": -0.04, "parting_I1–H2_Å": 1.64, "forming_H2–O3_Å": 2.05, "bonded": "O to 3 Al"}, "top": {"eV_against_the_top_on_the_structures_mesh": 0.0, "parting_I1–H2_Å": 1.73, "forming_H2–O3_Å": 1.55, "bonded": "O to 3 Al"}, "after": {"eV_against_the_top_on_the_structures_mesh": -0.65, "parting_I1–H2_Å": 3.02, "forming_H2–O3_Å": 0.99, "bonded": "I to 1 Al and 1 Cu; O to 3 Al"}}, "at_the_top": {"bonds_to_the_slab_Å": {"O3–Al(s)": [1.84, 1.87, 1.96]}, "own_bonds_Å": {"I1–H2": 1.73}, "bader_charge_e": -1.77, "bader_charges_e": {"I1": -0.21, "H2": 0.16, "O3": -1.72}, "work_function_eV": {"clean": 4.6, "with_it": 4.63}, "largest_move_of_a_slab_atom_Å": 0.43, "wavenumbers_cm-1": "89i 17 33 224 332 488 665 680 1227", "structure_Å": "I1 0.00 0.00 2.55; H2 -0.02 0.87 1.06; O3 -0.10 1.65 -0.28; Al(s) 0.67 0.84 -1.78; Al(s) -1.64 2.65 -0.42; Al(s) 1.26 3.05 -0.06"}}, "run_times": ["a search for a fragment's poses with the learned potential PET-MAD (74 atoms): 100 s on 16 vCPUs (AMD EPYC).", "a search for a step's saddles with the learned potential PET-MAD (75 atoms): 877 s on 16 vCPUs (Intel Xeon).", "rev-vdW-DF2 search for a saddle and its ends in our DFT code, with the learned potential PET-MAD choosing the steps, 2 runs (75 atoms): 446 to 508 s each on 16 vCPUs (AMD EPYC, Intel Xeon).", "rev-vdW-DF2 relaxation of a slab in our DFT code (72 atoms): 53 s on 16 vCPUs (Intel Xeon).", "rev-vdW-DF2 single point on a slab in our DFT code, with a search for lower electronic states, 3 runs (72 to 75 atoms): 18 to 660 s each on 16 vCPUs (AMD EPYC, Intel Xeon).", "r²SCAN+rVV10 single point on a slab in our DFT code, with a search for lower electronic states, 2 runs (72 to 75 atoms): 152 to 243 s each on 16 vCPUs (Intel Xeon).", "optB88-vdW single point on a slab in our DFT code, with a search for lower electronic states, 2 runs (72 to 75 atoms): 28 to 65 s each on 16 vCPUs (AMD EPYC, Intel Xeon).", "RPBE single point on a slab in our DFT code, with a search for lower electronic states, 2 runs (72 to 75 atoms): 21 to 34 s each on 16 vCPUs (AMD EPYC).", "searches for saddles and their ends with a learned potential, and not DFT (75 atoms): 8 s on one shared H100.", "rev-vdW-DF2 force constants of an adsorbate by finite differences in our DFT code (75 atoms): 190 s on 16 vCPUs (AMD EPYC)."]}